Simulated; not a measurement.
{"material": "amorphous Al₀.₉Mg₀.₁O₁.₄₅ on InP", "family": "amorphous insulators on silicon, germanium and other cubic channels", "design": {"channel": "InP", "host": "Al", "guest": "Mg", "share": 0.1, "nitrogen": 0}, "what": "one periodic stack of amorphous Al₀.₉Mg₀.₁O₁.₄₅ and InP(001), with two interfaces", "formula": "Al64In48Mg7O115P40", "method": "A stack is periodic, with two abrupt interfaces on InP(001), and has no native oxide, interlayer, hydrogen or fixed charge. Both of the channel's faces end in In. The insulator has just enough extra anions to take the electrons of the faces' cut bonds. The insulator was melted and quenched between the faces by the learned potential PET-MAD, with every mass set to 25 u, under restraints that keep the channel whole, its back bonds free of anions, the anions apart and the film unpolarised. Then r²SCAN relaxed it for up to about eight steps at one k-point, with the channel's inner planes held, and lined up the two sides by the potentials at their atoms. The insulator's edges are medians over 6 cells of the glass alone, which PET-MAD quenched and r²SCAN relaxed. They are from PBE0 with 1/ε∞ of exact exchange, in one snapshot of PET-MAD's zero-point and 300 K vibrations. The channel's edges are HSE06's at r²SCAN's lattice, with the valence edge raised as spin–orbit coupling raises r²SCAN's. The code is our DFT code, but for the channel's lattice and spin–orbit shift and the glass's ε∞, which are VASP's.", "check_against_measurements": {"summary": "This method failed its check, against internal photoemission from one group on 12 channels and photoemission from seven groups on silicon. Between channels, a change in the insulator's conduction edge over the channel's valence edge was 0.68 eV off (root mean square), where 0.5 was allowed and predicting no change gives 0.70. A change of insulator was 0.69 eV off for electrons, against 0.64, and 0.87 for holes, against 0.92. Without silica, both were about twice as far off as predicting no change. Against internal photoemission, the conduction edges of insulators other than silica lay 0.5 eV too low on silicon, on average, and 0.5 eV too high on germanium. Barriers for holes were 0.7 eV too high on average, and Al₂O₃'s and HfO₂'s on silicon 0.9 to 2.3 eV too high. Nine of the alloy channels weren't compared, SiGe among them. The channel's gap, which the barrier for electrons subtracts, is unchecked, as are the density, the permittivity and the bonds.", "properties": {}}, "caveats": ["The potential feels no long-range field, and it sets where the ions near the interface end up, and so the interface's dipole. Melting eight pairs again in r²SCAN moved their mean barriers by up to 0.7 eV, and the standard errors leave that out.", "A stack has a gap if r²SCAN gives it over 0.3 eV at its one k-point. The others are averaged in, and the mean is unsound if they are the majority.", "By our own rule, a cell is partly crystallised if its cations' strongest Bragg peak is over half a perfect crystal's. Glassy ones have 0.15 to 0.4 of it, and some lie between.", "The hybrid's gaps of these glasses can miss those of real films by about 2 eV either way. Silica's is 9.9 eV against a measured 8.9 (Afanas'ev and Stesmans, 2000)."], "against_photoemission": "This very pair wasn't compared. In the check's Al₂O₃ on InP, the insulator's conduction edge over the channel's valence edge is within 0.1 eV of one group's measured value, and the barrier for holes is 1.08 eV above what follows from that group's gap of the insulator. This design may miss by another amount.", "this_stack": {"electron_barrier_ev": 2.907, "hole_barrier_ev": 2.846, "r2scan_gap_at_one_k_point_ev": 1.762}, "mean_of_all_stacks": {"electron_barrier_ev": 2.749, "hole_barrier_ev": 3.005, "percent_with_a_gap": 90.0}, "partly_crystallised": false, "strongest_bragg_peak_of_the_cations": 0.187, "mean_atom_of_the_channel_faces": {"bonds_to_insulator_anions": 2.312, "bonds_to_insulator_cations": 0.5, "bonds_along_the_face": 0.0, "share_with_under_four_bonds": 0.0}, "largest_force_left_ev_angstrom": 0.105, "quench_ps": 13.8, "structure_from_learned_potential": {"lattice_angstrom": [[11.81, 0.0, 0.0], [0.0, 11.81, 0.0], [0.0, 0.0, 32.469]], "sites_fractional": [["In", 0.9988, 0.9766, 0.4512], ["In", 0.2651, 0.3024, 0.4517], ["In", 0.9882, 0.5211, 0.4652], ["In", 0.2376, 0.752, 0.4564], ["In", 0.4999, 0.0444, 0.4552], ["In", 0.7551, 0.2487, 0.4628], ["In", 0.515, 0.5006, 0.4428], ["In", 0.7501, 0.7849, 0.4501], ["P", 0.1134, 0.396, 0.4094], ["P", 0.3639, 0.144, 0.4073], ["P", 0.132, 0.8707, 0.4054], ["P", 0.3787, 0.6365, 0.4105], ["P", 0.6475, 0.3683, 0.4064], ["P", 0.8788, 0.1229, 0.4129], ["P", 0.6136, 0.9012, 0.4104], ["P", 0.8697, 0.6358, 0.4109], ["In", 0.0031, 0.253, 0.3658], ["In", 0.2552, 0.0063, 0.3629], ["In", 0.9985, 0.7468, 0.3627], ["In", 0.2514, 0.5045, 0.3638], ["In", 0.5046, 0.2543, 0.3636], ["In", 0.7548, 0.0075, 0.3635], ["In", 0.5032, 0.7577, 0.3639], ["In", 0.7585, 0.505, 0.363], ["P", 0.125, 0.125, 0.3183], ["P", 0.375, 0.375, 0.3183], ["P", 0.125, 0.625, 0.3183], ["P", 0.375, 0.875, 0.3183], ["P", 0.625, 0.125, 0.3183], ["P", 0.875, 0.375, 0.3183], ["P", 0.625, 0.625, 0.3183], ["P", 0.875, 0.875, 0.3183], ["In", 0.0, 0.0, 0.2728], ["In", 0.25, 0.25, 0.2728], ["In", 0.0, 0.5, 0.2728], ["In", 0.25, 0.75, 0.2728], ["In", 0.5, 0.0, 0.2728], ["In", 0.75, 0.25, 0.2728], ["In", 0.5, 0.5, 0.2728], ["In", 0.75, 0.75, 0.2728], ["P", 0.125, 0.375, 0.2273], ["P", 0.375, 0.125, 0.2273], ["P", 0.125, 0.875, 0.2273], ["P", 0.375, 0.625, 0.2273], ["P", 0.625, 0.375, 0.2273], ["P", 0.875, 0.125, 0.2273], ["P", 0.625, 0.875, 0.2273], ["P", 0.875, 0.625, 0.2273], ["In", 0.0, 0.25, 0.1819], ["In", 0.25, 0.0, 0.1819], ["In", 0.0, 0.75, 0.1819], ["In", 0.25, 0.5, 0.1819], ["In", 0.5, 0.25, 0.1819], ["In", 0.75, 0.0, 0.1819], ["In", 0.5, 0.75, 0.1819], ["In", 0.75, 0.5, 0.1819], ["P", 0.125, 0.125, 0.1364], ["P", 0.375, 0.375, 0.1364], ["P", 0.125, 0.625, 0.1364], ["P", 0.375, 0.875, 0.1364], ["P", 0.625, 0.125, 0.1364], ["P", 0.875, 0.375, 0.1364], ["P", 0.625, 0.625, 0.1364], ["P", 0.875, 0.875, 0.1364], ["In", 0.9987, 0.0012, 0.0929], ["In", 0.2509, 0.2515, 0.0898], ["In", 0.9953, 0.5056, 0.0887], ["In", 0.2473, 0.7528, 0.092], ["In", 0.5025, 0.0019, 0.0896], ["In", 0.75, 0.2533, 0.0888], ["In", 0.51, 0.4919, 0.0909], ["In", 0.7456, 0.7565, 0.0904], ["P", 0.1244, 0.379, 0.041], ["P", 0.3861, 0.1349, 0.044], ["P", 0.122, 0.8797, 0.0479], ["P", 0.379, 0.6232, 0.0517], ["P", 0.6355, 0.3827, 0.0398], ["P", 0.8769, 0.121, 0.0471], ["P", 0.6313, 0.8831, 0.0403], ["P", 0.8684, 0.637, 0.043], ["In", 0.0018, 0.2362, 0.0009], ["In", 0.2426, 0.0125, 0.0063], ["In", 0.9923, 0.7685, 0.9995], ["In", 0.2831, 0.4828, 0.0037], ["In", 0.5198, 0.2448, 0.9927], ["In", 0.7717, 0.0023, 0.9919], ["In", 0.4812, 0.7606, 0.0054], ["In", 0.7284, 0.5384, 0.9917], ["O", 0.9528, 0.4083, 0.5605], ["O", 0.8572, 0.6249, 0.5088], ["O", 0.3334, 0.178, 0.6203], ["O", 0.6176, 0.5363, 0.4941], ["O", 0.8279, 0.2275, 0.8247], ["O", 0.1052, 0.695, 0.9571], ["O", 0.58, 0.1831, 0.4855], ["O", 0.8888, 0.3735, 0.8781], ["Al", 0.2116, 0.0927, 0.6169], ["O", 0.5425, 0.6546, 0.872], ["O", 0.8931, 0.1927, 0.6854], ["Al", 0.8338, 0.0923, 0.5593], ["O", 0.3783, 0.4279, 0.7187], ["Al", 0.5441, 0.2873, 0.887], ["Al", 0.0766, 0.0777, 0.5407], ["Al", 0.4578, 0.5059, 0.9407], ["O", 0.3769, 0.7695, 0.642], ["O", 0.1137, 0.3845, 0.7218], ["O", 0.2625, 0.1433, 0.8857], ["O", 0.6409, 0.5676, 0.5699], ["O", 0.4636, 0.1912, 0.8574], ["O", 0.6094, 0.3466, 0.8296], ["O", 0.2443, 0.8027, 0.6979], ["Al", 0.5882, 0.6655, 0.6989], ["O", 0.4756, 0.2396, 0.7679], ["Al", 0.8032, 0.7692, 0.8703], ["O", 0.5619, 0.1588, 0.6053], ["O", 0.4384, 0.9773, 0.8911], ["Al", 0.2264, 0.618, 0.7785], ["Al", 0.9077, 0.4276, 0.929], ["Al", 0.9055, 0.7625, 0.5232], ["Mg", 0.385, 0.9282, 0.8364], ["Al", 0.2635, 0.9751, 0.5177], ["Al", 0.244, 0.4644, 0.6984], ["O", 0.8398, 0.5496, 0.6258], ["O", 0.206, 0.0399, 0.566], ["Al", 0.401, 0.115, 0.9028], ["O", 0.5517, 0.2136, 0.6866], ["O", 0.4497, 0.6392, 0.7195], ["Al", 0.6913, 0.5162, 0.6213], ["O", 0.5045, 0.8104, 0.9439], ["Al", 0.7725, 0.2034, 0.9377], ["O", 0.0815, 0.223, 0.8926], ["Al", 0.9772, 0.1039, 0.7158], ["Al", 0.4998, 0.1264, 0.7312], ["O", 0.2778, 0.8094, 0.9088], ["Mg", 0.7265, 0.2387, 0.6928], ["O", 0.2273, 0.996, 0.6571], ["Al", 0.8077, 0.5841, 0.8227], ["O", 0.7115, 0.0084, 0.5616], ["Al", 0.2337, 0.0568, 0.7087], ["Al", 0.4681, 0.2698, 0.5063], ["Al", 0.2517, 0.7197, 0.9514], ["O", 0.7113, 0.0048, 0.653], ["O", 0.9078, 0.6527, 0.8571], ["Al", 0.035, 0.3547, 0.8748], ["Al", 0.1728, 0.1924, 0.8466], ["O", 0.0974, 0.7398, 0.8682], ["Mg", 0.0246, 0.6319, 0.9067], ["O", 0.2336, 0.3935, 0.5852], ["O", 0.532, 0.3524, 0.5465], ["O", 0.6779, 0.1554, 0.9764], ["O", 0.6954, 0.2201, 0.7547], ["O", 0.1245, 0.1337, 0.9753], ["O", 0.3955, 0.5454, 0.5212], ["O", 0.9513, 0.5733, 0.7024], ["Al", 0.5746, 0.304, 0.5974], ["Al", 0.5279, 0.503, 0.5374], ["O", 0.9022, 0.8899, 0.9669], ["O", 0.1514, 0.6164, 0.4816], ["O", 0.6135, 0.7986, 0.7641], ["Al", 0.674, 0.9232, 0.6956], ["O", 0.078, 0.6128, 0.7905], ["O", 0.8901, 0.859, 0.4806], ["O", 0.5869, 0.8611, 0.5919], ["O", 0.5869, 0.0027, 0.73], ["Mg", 0.94, 0.4096, 0.7048], ["O", 0.4225, 0.4022, 0.9777], ["O", 0.3071, 0.0306, 0.9472], ["O", 0.5013, 0.4355, 0.8937], ["O", 0.9337, 0.7773, 0.6483], ["O", 0.8521, 0.1932, 0.5966], ["Al", 0.9485, 0.4531, 0.6091], ["Al", 0.3252, 0.3265, 0.6212], ["O", 0.0348, 0.7746, 0.5446], ["O", 0.4275, 0.3621, 0.4656], ["O", 0.5253, 0.5771, 0.8022], ["Al", 0.9349, 0.8516, 0.6956], ["O", 0.691, 0.3701, 0.6172], ["O", 0.7108, 0.6342, 0.729], ["O", 0.7983, 0.8558, 0.7198], ["O", 0.8106, 0.4789, 0.7841], ["Mg", 0.5164, 0.402, 0.6836], ["O", 0.6744, 0.7654, 0.5117], ["O", 0.2691, 0.2258, 0.8067], ["Al", 0.9393, 0.3011, 0.5258], ["Al", 0.323, 0.6736, 0.6896], ["O", 0.7213, 0.5017, 0.8574], ["O", 0.252, 0.8243, 0.518], ["O", 0.886, 0.6962, 0.7795], ["O", 0.3199, 0.8261, 0.984], ["O", 0.0728, 0.1022, 0.821], ["Al", 0.2485, 0.8509, 0.6473], ["O", 0.5188, 0.8537, 0.8261], ["Al", 0.9942, 0.6456, 0.7461], ["O", 0.4625, 0.3677, 0.6263], ["O", 0.083, 0.9746, 0.9104], ["O", 0.0693, 0.3195, 0.8217], ["O", 0.2136, 0.6146, 0.5634], ["Al", 0.1622, 0.8661, 0.8815], ["Al", 0.6227, 0.0186, 0.6095], ["Al", 0.1957, 0.536, 0.6085], ["O", 0.9617, 0.0116, 0.5634], ["O", 0.2198, 0.596, 0.7239], ["O", 0.8948, 0.8817, 0.8733], ["O", 0.0525, 0.5592, 0.6224], ["O", 0.4806, 0.2154, 0.9313], ["Al", 0.5685, 0.7206, 0.8176], ["O", 0.8291, 0.8031, 0.5675], ["Al", 0.4416, 0.5188, 0.7582], ["O", 0.4841, 0.9891, 0.6397], ["O", 0.5962, 0.8009, 0.6759], ["O", 0.2393, 0.3468, 0.6631], ["Al", 0.383, 0.8982, 0.9323], ["O", 0.1214, 0.161, 0.7119], ["Al", 0.117, 0.2803, 0.6776], ["O", 0.0381, 0.7719, 0.723], ["O", 0.128, 0.0217, 0.494], ["Al", 0.1291, 0.9748, 0.8027], ["Al", 0.9444, 0.2094, 0.6349], ["Al", 0.2047, 0.3091, 0.5401], ["Al", 0.013, 0.7301, 0.823], ["Al", 0.9291, 0.9564, 0.9174], ["O", 0.2242, 0.945, 0.8417], ["O", 0.3284, 0.5891, 0.9495], ["O", 0.8792, 0.3032, 0.958], ["O", 0.0509, 0.4638, 0.9116], ["Al", 0.7124, 0.6204, 0.5236], ["O", 0.9908, 0.3537, 0.6486], ["O", 0.5837, 0.4368, 0.745], ["Al", 0.9692, 0.2036, 0.8084], ["Al", 0.5036, 0.8422, 0.6359], ["O", 0.3958, 0.9988, 0.5005], ["Al", 0.7292, 0.4889, 0.7391], ["O", 0.8528, 0.5491, 0.9481], ["O", 0.1903, 0.9762, 0.7517], ["Mg", 0.2066, 0.362, 0.7792], ["O", 0.903, 0.3682, 0.4788], ["O", 0.188, 0.4123, 0.503], ["O", 0.076, 0.2274, 0.5361], ["Al", 0.9446, 0.6326, 0.6525], ["Al", 0.1727, 0.7577, 0.5579], ["O", 0.5762, 0.5955, 0.9569], ["O", 0.7791, 0.3952, 0.7029], ["Al", 0.5705, 0.5142, 0.852], ["O", 0.4423, 0.0351, 0.7897], ["Al", 0.4079, 0.171, 0.8086], ["Al", 0.7704, 0.1283, 0.7868], ["Mg", 0.9748, 0.8565, 0.5956], ["O", 0.0937, 0.1769, 0.631], ["Al", 0.2485, 0.544, 0.5159], ["Al", 0.5771, 0.9414, 0.7849], ["O", 0.2768, 0.561, 0.6527], ["Al", 0.4585, 0.133, 0.6508], ["O", 0.7025, 0.0094, 0.8013], ["O", 0.1603, 0.8222, 0.6063], ["O", 0.3717, 0.1086, 0.7025], ["O", 0.9922, 0.9811, 0.6899], ["Al", 0.755, 0.7554, 0.76], ["Al", 0.1682, 0.8247, 0.7456], ["Al", 0.5991, 0.3148, 0.7766], ["O", 0.051, 0.8542, 0.7953], ["O", 0.6, 0.5557, 0.6616], ["O", 0.8482, 0.0771, 0.931], ["O", 0.2605, 0.7583, 0.7806], ["O", 0.3079, 0.4985, 0.7904], ["Al", 0.5925, 0.7124, 0.9184], ["O", 0.9162, 0.1278, 0.7647], ["O", 0.8463, 0.1828, 0.5156], ["Al", 0.1578, 0.1055, 0.9234], ["O", 0.7277, 0.757, 0.9143], ["Al", 0.6962, 0.8565, 0.5562], ["Al", 0.7573, 0.3476, 0.8531], ["O", 0.3229, 0.2359, 0.5197], ["O", 0.6943, 0.2743, 0.8981], ["O", 0.7228, 0.7167, 0.8245]]}, "structure_after_r2scan": {"lattice_angstrom": [[11.81, 0.0, 0.0], [0.0, 11.81, 0.0], [0.0, 0.0, 32.469]], "sites_fractional": [["In", 0.9913, 0.9603, 0.4521], ["In", 0.2597, 0.2892, 0.4518], ["In", 0.9841, 0.5046, 0.4659], ["In", 0.2345, 0.7378, 0.4587], ["In", 0.492, 0.0297, 0.4556], ["In", 0.7489, 0.2342, 0.4636], ["In", 0.5086, 0.4883, 0.4449], ["In", 0.7435, 0.7691, 0.4515], ["P", 0.1108, 0.389, 0.4096], ["P", 0.3607, 0.1349, 0.4072], ["P", 0.1297, 0.8594, 0.4067], ["P", 0.3777, 0.6296, 0.4119], ["P", 0.644, 0.3602, 0.4075], ["P", 0.8765, 0.1136, 0.414], ["P", 0.6125, 0.8924, 0.4114], ["P", 0.8673, 0.6257, 0.412], ["In", 0.9987, 0.2476, 0.3661], ["In", 0.2488, 0.9991, 0.3634], ["In", 0.9935, 0.7411, 0.3633], ["In", 0.2487, 0.501, 0.3645], ["In", 0.5002, 0.2493, 0.3641], ["In", 0.7511, 0.0024, 0.364], ["In", 0.5, 0.7531, 0.3643], ["In", 0.7533, 0.4991, 0.3636], ["P", 0.125, 0.125, 0.3183], ["P", 0.375, 0.375, 0.3183], ["P", 0.125, 0.625, 0.3183], ["P", 0.375, 0.875, 0.3183], ["P", 0.625, 0.125, 0.3183], ["P", 0.875, 0.375, 0.3183], ["P", 0.625, 0.625, 0.3183], ["P", 0.875, 0.875, 0.3183], ["In", 0.0, 0.0, 0.2728], ["In", 0.25, 0.25, 0.2728], ["In", 0.0, 0.5, 0.2728], ["In", 0.25, 0.75, 0.2728], ["In", 0.5, 0.0, 0.2728], ["In", 0.75, 0.25, 0.2728], ["In", 0.5, 0.5, 0.2728], ["In", 0.75, 0.75, 0.2728], ["P", 0.125, 0.375, 0.2273], ["P", 0.375, 0.125, 0.2273], ["P", 0.125, 0.875, 0.2273], ["P", 0.375, 0.625, 0.2273], ["P", 0.625, 0.375, 0.2273], ["P", 0.875, 0.125, 0.2273], ["P", 0.625, 0.875, 0.2273], ["P", 0.875, 0.625, 0.2273], ["In", 0.0, 0.25, 0.1819], ["In", 0.25, 0.0, 0.1819], ["In", 0.0, 0.75, 0.1819], ["In", 0.25, 0.5, 0.1819], ["In", 0.5, 0.25, 0.1819], ["In", 0.75, 0.0, 0.1819], ["In", 0.5, 0.75, 0.1819], ["In", 0.75, 0.5, 0.1819], ["P", 0.125, 0.125, 0.1364], ["P", 0.375, 0.375, 0.1364], ["P", 0.125, 0.625, 0.1364], ["P", 0.375, 0.875, 0.1364], ["P", 0.625, 0.125, 0.1364], ["P", 0.875, 0.375, 0.1364], ["P", 0.625, 0.625, 0.1364], ["P", 0.875, 0.875, 0.1364], ["In", 0.0027, 0.997, 0.0929], ["In", 0.2488, 0.2527, 0.0907], ["In", 0.9938, 0.5049, 0.089], ["In", 0.2497, 0.7498, 0.0917], ["In", 0.5015, 0.001, 0.09], ["In", 0.7489, 0.2533, 0.0886], ["In", 0.5138, 0.4876, 0.0904], ["In", 0.7456, 0.7546, 0.0903], ["P", 0.1185, 0.3751, 0.0416], ["P", 0.3825, 0.1354, 0.0467], ["P", 0.125, 0.8764, 0.0469], ["P", 0.3764, 0.6132, 0.0522], ["P", 0.6364, 0.3779, 0.0381], ["P", 0.8716, 0.1121, 0.0491], ["P", 0.6242, 0.8765, 0.0411], ["P", 0.8649, 0.631, 0.0429], ["In", 0.9952, 0.2289, 0.004], ["In", 0.2486, 0.009, 0.0061], ["In", 0.9928, 0.7603, 0.0014], ["In", 0.278, 0.475, 0.0043], ["In", 0.5146, 0.2337, 0.9936], ["In", 0.7645, 0.9935, 0.9948], ["In", 0.4769, 0.7492, 0.0058], ["In", 0.7332, 0.5318, 0.9885], ["O", 0.9394, 0.3821, 0.5624], ["O", 0.8493, 0.6065, 0.5096], ["O", 0.3206, 0.1505, 0.6228], ["O", 0.6116, 0.5148, 0.4964], ["O", 0.8122, 0.2019, 0.8256], ["O", 0.1004, 0.6774, 0.9595], ["O", 0.573, 0.1674, 0.486], ["O", 0.8799, 0.3541, 0.8765], ["Al", 0.1987, 0.0657, 0.619], ["O", 0.5313, 0.633, 0.8729], ["O", 0.8799, 0.1651, 0.6869], ["Al", 0.8219, 0.0708, 0.5605], ["O", 0.3662, 0.4015, 0.7194], ["Al", 0.5344, 0.267, 0.8873], ["Al", 0.0669, 0.056, 0.5423], ["Al", 0.45, 0.4869, 0.941], ["O", 0.367, 0.7414, 0.643], ["O", 0.1016, 0.357, 0.7232], ["O", 0.2453, 0.1132, 0.8965], ["O", 0.6343, 0.5464, 0.5719], ["O", 0.4449, 0.1719, 0.8604], ["O", 0.596, 0.3217, 0.8314], ["O", 0.2346, 0.773, 0.6989], ["Al", 0.5752, 0.6372, 0.7002], ["O", 0.4577, 0.2171, 0.77], ["Al", 0.7933, 0.7429, 0.8721], ["O", 0.5492, 0.1329, 0.6073], ["O", 0.4234, 0.9587, 0.8888], ["Al", 0.2148, 0.5892, 0.7805], ["Al", 0.909, 0.4057, 0.9266], ["Al", 0.8974, 0.7439, 0.5243], ["Mg", 0.3655, 0.905, 0.8363], ["Al", 0.2538, 0.9538, 0.5191], ["Al", 0.2306, 0.436, 0.7002], ["O", 0.8291, 0.5218, 0.6284], ["O", 0.1964, 0.0172, 0.5675], ["Al", 0.3926, 0.0935, 0.9085], ["O", 0.5367, 0.1853, 0.6891], ["O", 0.4374, 0.6124, 0.7212], ["Al", 0.6807, 0.4907, 0.6231], ["O", 0.5034, 0.7913, 0.9436], ["Al", 0.765, 0.1896, 0.9386], ["O", 0.0648, 0.1995, 0.8861], ["Al", 0.9622, 0.0759, 0.7172], ["Al", 0.4845, 0.0989, 0.7345], ["O", 0.2662, 0.8026, 0.9103], ["Mg", 0.7129, 0.209, 0.6948], ["O", 0.2141, 0.9688, 0.6592], ["Al", 0.7966, 0.5597, 0.8234], ["O", 0.7, 0.9856, 0.563], ["Al", 0.2187, 0.0298, 0.7105], ["Al", 0.4611, 0.2536, 0.5067], ["Al", 0.2458, 0.7049, 0.9515], ["O", 0.6977, 0.9782, 0.6557], ["O", 0.8979, 0.629, 0.8582], ["Al", 0.0258, 0.336, 0.8681], ["Al", 0.169, 0.1311, 0.8496], ["O", 0.0867, 0.722, 0.8725], ["Mg", 0.0133, 0.6087, 0.9112], ["O", 0.2235, 0.3673, 0.5865], ["O", 0.5235, 0.3317, 0.5482], ["O", 0.6747, 0.147, 0.9793], ["O", 0.6761, 0.189, 0.7567], ["O", 0.1183, 0.1249, 0.9766], ["O", 0.3896, 0.527, 0.5227], ["O", 0.9419, 0.5443, 0.7046], ["Al", 0.5622, 0.2782, 0.599], ["Al", 0.5212, 0.4826, 0.5396], ["O", 0.8913, 0.8759, 0.9702], ["O", 0.1497, 0.5989, 0.4823], ["O", 0.602, 0.7711, 0.766], ["Al", 0.6607, 0.8952, 0.6978], ["O", 0.0668, 0.5865, 0.7934], ["O", 0.8836, 0.842, 0.482], ["O", 0.5783, 0.8356, 0.5937], ["O", 0.5713, 0.9737, 0.7318], ["Mg", 0.9268, 0.3804, 0.7074], ["O", 0.4138, 0.388, 0.9793], ["O", 0.3553, 0.0126, 0.9572], ["O", 0.4897, 0.4147, 0.8944], ["O", 0.9239, 0.7484, 0.6505], ["O", 0.8328, 0.1649, 0.6001], ["Al", 0.9367, 0.4251, 0.6111], ["Al", 0.3122, 0.2989, 0.6231], ["O", 0.0258, 0.7509, 0.5464], ["O", 0.4217, 0.3479, 0.4664], ["O", 0.5117, 0.5513, 0.8034], ["Al", 0.9229, 0.8226, 0.6977], ["O", 0.6769, 0.3452, 0.6193], ["O", 0.6957, 0.6043, 0.7308], ["O", 0.7857, 0.8265, 0.7214], ["O", 0.7921, 0.4462, 0.7875], ["Mg", 0.5043, 0.3741, 0.6849], ["O", 0.666, 0.7453, 0.5126], ["O", 0.2529, 0.1936, 0.8115], ["Al", 0.934, 0.2803, 0.5257], ["Al", 0.3123, 0.6438, 0.6904], ["O", 0.7088, 0.4805, 0.859], ["O", 0.2437, 0.8031, 0.521], ["O", 0.869, 0.6597, 0.7803], ["O", 0.3157, 0.8043, 0.9847], ["O", 0.0538, 0.0793, 0.8188], ["Al", 0.24, 0.8248, 0.6488], ["O", 0.4954, 0.825, 0.8252], ["Al", 0.9824, 0.6168, 0.7486], ["O", 0.4494, 0.3398, 0.6279], ["O", 0.0647, 0.96, 0.9132], ["O", 0.0403, 0.3074, 0.8145], ["O", 0.2035, 0.5905, 0.5652], ["Al", 0.1461, 0.8532, 0.884], ["Al", 0.6116, 0.994, 0.6116], ["Al", 0.1846, 0.5092, 0.6097], ["O", 0.9509, 0.991, 0.5645], ["O", 0.2082, 0.5691, 0.7259], ["O", 0.8776, 0.8599, 0.8767], ["O", 0.0416, 0.5305, 0.624], ["O", 0.4774, 0.1996, 0.9328], ["Al", 0.5556, 0.6957, 0.8182], ["O", 0.8196, 0.7817, 0.5687], ["Al", 0.4285, 0.4899, 0.7596], ["O", 0.4711, 0.9616, 0.6412], ["O", 0.5841, 0.7733, 0.6778], ["O", 0.225, 0.3193, 0.6644], ["Al", 0.3846, 0.8799, 0.9326], ["O", 0.1066, 0.1336, 0.7138], ["Al", 0.1029, 0.2532, 0.6794], ["O", 0.0259, 0.7446, 0.7262], ["O", 0.1186, 0.9997, 0.4958], ["Al", 0.1034, 0.9481, 0.8018], ["Al", 0.9303, 0.1815, 0.6365], ["Al", 0.1977, 0.287, 0.5403], ["Al", 0.0069, 0.7015, 0.8269], ["Al", 0.911, 0.9363, 0.9198], ["O", 0.2015, 0.9406, 0.843], ["O", 0.323, 0.5742, 0.9487], ["O", 0.8774, 0.2861, 0.9574], ["O", 0.0497, 0.4391, 0.9069], ["Al", 0.7055, 0.6002, 0.5253], ["O", 0.9773, 0.3256, 0.6505], ["O", 0.5698, 0.4086, 0.7466], ["Al", 0.953, 0.184, 0.8072], ["Al", 0.4933, 0.8152, 0.6372], ["O", 0.3825, 0.9734, 0.4977], ["Al", 0.7154, 0.4595, 0.7416], ["O", 0.8681, 0.5315, 0.9478], ["O", 0.1728, 0.9452, 0.7526], ["Mg", 0.1874, 0.3301, 0.7817], ["O", 0.9003, 0.3501, 0.4791], ["O", 0.1806, 0.3933, 0.5044], ["O", 0.069, 0.2057, 0.5363], ["Al", 0.9353, 0.6036, 0.6547], ["Al", 0.1633, 0.7343, 0.5599], ["O", 0.5711, 0.5727, 0.9569], ["O", 0.7661, 0.3655, 0.7057], ["Al", 0.5588, 0.4919, 0.8531], ["O", 0.4291, 0.013, 0.7908], ["Al", 0.3952, 0.1474, 0.8113], ["Al", 0.754, 0.0998, 0.7892], ["Mg", 0.9647, 0.8313, 0.5979], ["O", 0.0797, 0.1486, 0.6327], ["Al", 0.2426, 0.5246, 0.5174], ["Al", 0.5618, 0.9136, 0.7861], ["O", 0.2641, 0.5334, 0.6542], ["Al", 0.4453, 0.1053, 0.6531], ["O", 0.6851, 0.9816, 0.8041], ["O", 0.15, 0.7977, 0.6083], ["O", 0.3573, 0.0798, 0.7052], ["O", 0.9779, 0.9528, 0.6918], ["Al", 0.7421, 0.7258, 0.7612], ["Al", 0.1599, 0.7939, 0.7455], ["Al", 0.584, 0.2876, 0.7785], ["O", 0.0277, 0.8272, 0.7998], ["O", 0.5871, 0.5291, 0.6627], ["O", 0.8391, 0.062, 0.9325], ["O", 0.2438, 0.7316, 0.7837], ["O", 0.2949, 0.4685, 0.7918], ["Al", 0.5853, 0.6877, 0.9189], ["O", 0.8973, 0.1008, 0.7653], ["O", 0.8371, 0.1645, 0.5173], ["Al", 0.1172, 0.1009, 0.9243], ["O", 0.724, 0.7217, 0.9172], ["Al", 0.6865, 0.8343, 0.5577], ["Al", 0.7466, 0.3271, 0.8527], ["O", 0.3164, 0.2162, 0.5192], ["O", 0.6856, 0.2581, 0.8992], ["O", 0.7108, 0.6935, 0.8266]]}, "definitions": "The barrier for holes is the channel's valence edge less the insulator's, and that for electrons is the insulator's conduction edge less the channel's. By our own rule, the glass's valence edge passes over one filled level for every 20 anions, which in oxides usually puts it 0.2 to 0.7 eV under the highest, and with nitrogen can put it further. Its conduction edge passes over up to as many empty levels that are spread over fewer than ten atoms.", "run_times": ["r²SCAN and HSE06 on the channel's crystal in our DFT code (8 atoms): 28 s on 16 vCPUs (AMD EPYC).", "melt, quench and vibrations of the glass with PET-MAD, 6 runs (125 atoms): 3,907 to 4,171 s each on 4 vCPUs (AMD EPYC).", "r²SCAN relaxation of the glass in our DFT code, 6 runs (125 atoms): 93 to 195 s each on 16 vCPUs (AMD EPYC).", "levels of the glass in our DFT code, once with HSE06 and twice with dielectric-dependent PBE0, 6 runs (125 atoms): 194 to 330 s each on 16 vCPUs (AMD EPYC).", "melt and quench of the insulator on the channel with PET-MAD, 10 runs (274 atoms): 1,284 to 1,619 s each on 16 vCPUs (AMD EPYC).", "r²SCAN relaxation of the stack in our DFT code, 10 runs (274 atoms): 150 to 341 s each on 16 vCPUs (AMD EPYC, Intel Xeon)."]}